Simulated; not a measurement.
{"formula": "La2NiN2", "space_group": "I4/mmm", "property": "band gap", "method": {"name": "HSE06, without phonons or spin–orbit coupling", "program": "our DFT code", "known_error": "In our tests HSE06 closed several narrow gaps, of up to 0.3 eV, and an optical one of 0.75 eV. A zero can also be false where the real crystal has a lower symmetry."}, "notes": ["The calculation keeps the crystal's symmetry, so it could miss a gap that needs orbitals or charges to order, or atoms to pair."], "caution": "The crystal's structure or ground state is in some doubt; see the notes after the results.", "values": {"band_gap_eV": 0.0}, "structure": {"cell": {"a": 3.76, "c": 12.048}, "sites": [["La", "4e", 0, 0, 0.3538], ["Ni", "2a", 0, 0, 0], ["N", "4e", 0, 0, 0.1552]], "relaxed_in": "r²SCAN", "starting_structure": "a calculated one from the Alexandria database"}, "ground_state": {"method": "r²SCAN", "program": "our DFT code", "energy_above_hull_meV_per_atom": 0, "band_gap_eV": 0.0, "magnetic_order": "none"}, "repeats": [{"of": "relaxation and ground state", "report": ["VASP relaxed La₂NiN₂ again in r²SCAN, from our DFT code's structure but with its own starting spins, with VASP's own PAW files and energies of the elements. Our DFT code's values are in brackets.", "It has space group I4/mmm, with a = 3.759 Å (3.760 Å), c = 12.042 Å (12.048 Å), and no atom shifted by more than 0.002 Å within the cell.", "Formation energy: −1.257 eV per atom (−1.252).", "Volume: 17.01 Å³ per atom (17.03).", "Gap in HSE06: 0.05 eV (0.00).", "Gap in r²SCAN: 0.00 eV (0.00).", "For the gap, VASP ran HSE06 on a coarse k-mesh. Its gap is corrected by the change in our DFT code's from that mesh to the ground state's, which is −0.04 eV."], "run_times": {"this_calculation": ["The learned potential PET-OMat, finite-difference Hessian to precondition DFT's relaxation, 3 runs (5 atoms): 8 to 13 s each on 4 vCPUs (AMD EPYC), summing to 30 s.", "Our DFT code, HSE06 single point with band energies (5 atoms, 32 k-points, bands at 2 k-points): 6 s on 16 vCPUs (AMD EPYC)."]}}], "notes_on_the_results": {"notes": ["The bands touch, cross or nearly do, so any gap is under 0.05 eV.", "The band edges aren't followed once the gap has closed, so how far the bands overlap or have crossed is unknown.", "The remaining notes are on the crystal's structure and ground state.", "The ground state's bands, in r²SCAN, touch or overlap only slightly, and that functional can close a real gap."]}, "run_times": {"this_property": ["Our DFT code, HSE06 single point with band energies, 2 runs (5 atoms, 243 k-points): 16 s (bands at 10 k-points) and 21 s (bands at 9 k-points) on 16 vCPUs (AMD EPYC).", "Our DFT code, HSE06 single point (5 atoms, 243 k-points): 15 s on 16 vCPUs (AMD EPYC).", "Together these used 14 vCPU-minutes."]}}